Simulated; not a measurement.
{"formula": "Li2Te", "space_group": "Fm-3m", "property": "relaxed structure and ground state", "method": {"name": "PBE", "program": "VASP 6.6.1", "in_general": "The crystal is relaxed with density functional theory in VASP, a plane-wave PAW code, using PBE, a GGA functional, with spin. DFT starts from a learned potential's guess (PET-MAD or PET-OMat) where that lies near the starting structure, and from the starting structure too where the guess goes far. A few collinear magnetic orders are tried wherever a moment survives, and the relaxation keeps the starting symmetry unless such an order lowers it. All this is at 0 K, for perfectly ordered crystals, without zero-point energy, spin–orbit coupling, a Hubbard U or long-range dispersion forces. VASP gives the energies, forces and stresses, and our own optimiser moves the atoms and the cell, with the stress corrected for the finite cutoff.", "caveats": ["Spin–orbit coupling, which is left out, may narrow this gap. In our tests on 257 tellurides, pooled over methods from PBE and r²SCAN to hybrids and G₀W₀, it took 0.2 eV off the gap in the median, and up to 0.6."]}, "structure": {"cell": {"a": 6.523}, "sites": [["Li", "8c", 0.25, 0.25, 0.25], ["Te", "4a", 0, 0, 0]], "relaxed_in": "PBE", "starting_structure": "a measured one from the Crystallography Open Database", "before_relaxation": {"space_group": "Fm-3m", "cell": {"a": 6.504}, "sites": [["Li", "8c", 0.25, 0.25, 0.25], ["Te", "4a", 0, 0, 0]]}}, "values": {"volume_Å3_per_atom": 23.13, "density_g_per_cm3": 3.39, "formation_energy_eV_per_atom": -1.043, "band_gap_eV": 2.5, "least_direct_gap_eV": 3.13, "magnetic_order": "none"}, "measured": ["Measured at an unlisted temperature: a = 6.504 Å (Zintl et al., Zeitschrift für Elektrochemie und angewandte physikalische Chemie 40, 588, 1934; COD 1010875). Cells that old were often given in kX units, and so may be 0.2% too short. The relaxed volume is 0.9% larger."], "notes_on_the_results": {"notes": ["Relaxed Li₂Te: space group Fm-3m, 3 atoms in the primitive cell, 23.13 Å³ per atom, 3.39 g/cm³", "Neighbours: Li has 4 Te at 2.82 Å [LiTe₄ tetrahedron]. Te has 8 Li at 2.82 Å [TeLi₈ cube]. The shortest Li–Li distance is 3.26 Å.", "Formation energy: −1.043 eV per atom, from bcc Li (space group Im-3m) and trigonal Te (space group P3_121).", "Magnetism: no moments survive from a start with parallel spins.", "Band gap (PBE): 2.50 eV, indirect, from Γ to X. The least direct gap is 3.13 eV, at Γ. Spin–orbit coupling, which is left out, may narrow this gap. In our tests on 257 tellurides, pooled over methods from PBE and r²SCAN to hybrids and G₀W₀, it took 0.2 eV off the gap in the median, and up to 0.6."]}, "run_times": {"this_calculation": ["VASP, PBE single point, 2 runs (3 atoms): 9 s (4×4×4 k-mesh, spin-polarised, light settings) and 9 s (7×7×7 k-mesh) on 16 vCPUs.", "The learned potential PET-OMat, finite-difference Hessian to precondition DFT's relaxation (3 atoms): 8 s on 4 vCPUs (AMD EPYC).", "VASP, PBE relaxation (3 atoms, 4×4×4 k-mesh, 3 steps): 10 s on 16 vCPUs (AMD EPYC).", "VASP, PBE single point with band energies (3 atoms, 5×5×5 k-mesh, bands at 65 k-points): 12 s on 16 vCPUs (AMD EPYC).", "Together these used 11 vCPU-minutes."]}}